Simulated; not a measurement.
{"formula": "Zr3Cu5Al6", "space_group": "Pmmn", "property": "orbital make-up of the electronic states", "method": {"name": "r²SCAN, with Löwdin's projections of the states", "program": "our DFT code", "known_error": "In our tests on 61 crystals, our DFT code and VASP agreed within 0.05 eV on a centre and 1 point on a share nine times in ten, but another choice of orbitals often changes a share by 10 to 60% of itself, and typically moves a centre by 0.1 eV, or by 0.3 for an early metal's d and 0.7 for a metal's p."}, "notes": ["Our DFT code projects the states on free atoms' orbitals, made orthogonal by Löwdin's method, and our own script averages over energy, so counts and shares are approximate.", "A shell's centre is the mean energy of the middle 80% of its filled states, over all its element's atoms, and its marks are the means around their 10% and 90% points. Its count includes its share of the bonds, so a formally empty shell has one too.", "Energies are from the Fermi level, and states are counted down to −12 eV, or −17 for Zr 4d and Al 3p. A shell may have gaps between its marks, so its centre is a mean and needn't be a level. Weight in a distant band can pull a mark far out, and the centre too.", "Densities of states are of both spins, and are converged to about 5%, except beside narrow peaks and in dips. Those at the Fermi level are averaged over about 0.1 eV, so beside a steep edge they take in its tail.", "The rest of the states lies in shells that aren't named, such as most elements' outer s, or in no orbital, as between the atoms. Most metals' empty p shells aren't projected on, so their neighbours' counts and shares take in part of that weight."], "caution": "The crystal's structure or ground state is in some doubt; see the notes after the results.", "values": {"filled_shells": {"Zr 4d": {"electrons_per_atom": 3.2, "centre_eV": -2.02, "lower_mark_eV": -5.4, "upper_mark_eV": -0.2}, "Cu 3d": {"electrons_per_atom": 9.7, "centre_eV": -3.71, "lower_mark_eV": -4.5, "upper_mark_eV": -2.7}, "Al 3p": {"electrons_per_atom": 2.5, "centre_eV": -3.28, "lower_mark_eV": -7.1, "upper_mark_eV": -0.7}}, "states_at_the_fermi_level_per_eV_per_atom": 0.54, "mean_states_per_eV_per_atom_in_ranges_from_the_fermi_level": {"−1.5 to 0 eV": 0.54, "−0.3 to 0 eV": 0.5, "0 to 0.3 eV": 0.5, "0 to 1.5 eV": 0.4}, "shares_at_the_fermi_level_percent": {"Zr 4d": 58, "Al 3p": 21, "Cu 3d": 11, "the rest": 11}, "states_at_the_fermi_level_per_eV_per_atom_of_its_element": {"Zr 4d": 1.45, "Cu 3d": 0.16, "Al 3p": 0.26}}, "structure": {"origin_choice": 2, "cell": {"a": 4.043, "b": 11.964, "c": 8.973}, "sites": [["Zr", "2a", 0.25, 0.25, 0.2452], ["Zr", "4e", 0.25, 0.5471, 0.2519], ["Cu", "2a", 0.25, 0.25, 0.7317], ["Cu", "4e", 0.25, 0.1271, 0.9655], ["Cu", "4e", 0.25, 0.5982, 0.6285], ["Al", "2b", 0.25, 0.75, 0.0778], ["Al", "2b", 0.25, 0.75, 0.4464], ["Al", "4e", 0.25, 0.0978, 0.5228], ["Al", "4e", 0.25, 0.5787, 0.8989]], "relaxed_in": "r²SCAN", "starting_structure": "a calculated one from the Alexandria database"}, "ground_state": {"method": "r²SCAN", "program": "our DFT code", "energy_above_hull_meV_per_atom": 50, "magnetic_order": "ferromagnetic", "kind_of_order_is_decided_in_this_method": false}, "notes_on_the_results": {"notes": ["Within 1.5 eV of the Fermi level the density of states, per eV and atom and averaged over about 0.1 eV, is highest (0.58) at the lower end of that range. Within 1.5 eV of the Fermi level it is lowest (0.24) at +0.90 eV.", "The remaining notes are on the crystal's structure and ground state.", "The magnetic order is undecided, since the lowest states are too close to rank with confidence. DFT often gives a metal weak moments that the real one lacks, so this one's may not be real."]}, "run_times": {"this_property": ["Our DFT code, r²SCAN single point with density of states (28 atoms, 108 k-points, 768-point k-mesh for the density of states, spin-polarised): 5.9 min on 16 vCPUs (Intel Xeon)."]}}